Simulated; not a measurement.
{"film": "Co", "face": "Co(0001)", "precursor": "Co(CH2CHCH2)(CO)3", "co_reactants": ["HCOOH"], "about": "A calculated cycle of thermal atomic layer deposition (ALD), in growth on one face of the film itself, so it says nothing of nucleation on another material. Its values are calculated, and use a measurement only where they say so. The precursor and the process may never have been tried, and volatility wasn't calculated. * marks an adsorbed species, (g) a gas and (s) a solid. Formulas show which atoms are joined, and no multiple bonds.", "caveat": "In rev-vdW-DF2's tests of this slab with Cl, CO and an adatom, a finer k-mesh than the energies' moved an energy of adsorption by up to 0.02 eV (1.2%), a wider cell (where the site was the same) by 0.01 eV (0.7%), and more held layers by 0.02 eV (0.9%), where the percentages are of those energies' mean size. r²SCAN+rVV10 makes the clean slab a stronger magnet than rev-vdW-DF2 does (1.80 μB an atom against 1.67), and can stand apart on it: counted from CH₄ and H₂, it puts a C atom 0.67 eV higher, against at most 0.13 on the pure metals without spin.", "series": ["Thermal ALD on Co(0001) with HCOOH, in which the metal's precursor changes", "Thermal ALD on Co(0001) from Co(CH2CHCH2)(CO)3, in which the co-reactant changes", "Thermal ALD from Co(CH2CHCH2)(CO)3 and HCOOH, in which the film or its face changes"], "conditions": "Co(CH2CHCH2)(CO)3 at 10 Pa for 2 s, then HCOOH at 100 Pa for 10 s, each followed by 5 s in vacuum.", "method": {"slab": "The slab was cut from the crystal at rev-vdW-DF2's lattice (a = 2.478, c = 4.003 Å), and is 6.0 Å thick, with its lowest 50% of atoms held. It's a magnet in rev-vdW-DF2, with up to 1.7 μB on an atom, and the learned potentials that proposed its structures take no spin.", "dft": "Plane-wave PAW DFT in our DFT code. Each adsorbed fragment and each step was calculated alone on a slab about 11 to 14 Å wide. Learned potentials proposed poses and paths, and rev-vdW-DF2 gave the structures and the adsorbates' harmonic vibrations. r²SCAN+rVV10, optB88-vdW and RPBE are single points on those. optB88-vdW is close kin to rev-vdW-DF2, so their agreement shows little. RPBE has no dispersion, and can leave a molecule unbound on those structures, which acts as a false barrier to its landing, so its kinetics means little for bulky precursors.", "network": "The steps were listed by rule: the loss of each ligand, the scissions of small fragments, chosen transfers of H and of ligands, and the ways to volatile products. A step outside that list may be faster. A metal complex or silane that any of our cycles doses is taken only in the pose in which it lands, even where a step makes it on the face. Some have a form that is lower by 0.2 to about 2 eV, so such a step can be far too slow. A larger ligand breaks down only by the one or two routes that a rough search with the learned potential PET-MAD found easiest, and takes H in one order. That choice matters: for one Ru precursor, adding other cycles' carbon fragments cut the growth 7 to 600 times, and the precursor's own deposition thousands of times.", "rates": "Harmonic transition-state theory, on the adsorbates' own modes less a saddle's lowest, with those under 50 cm⁻¹ raised to that, and ideal gases with their full entropy. There's no tunnelling, and equivalent paths count once. Diffusion and a molecule's landing in its adsorbed state are assumed to have no barrier. An atom joins or leaves a solid, with no barrier, as a bare adatom. On a flat face a lone one usually lies well above the solid, so the last ligand may leave more easily at a real step or island. A metal atom can also do so with one of the face's O, as at a kink, and in a further run with one halogen. Either can give etching, which may or may not be real. Where DFT's layers of a compound film's own elements, or of Al or Zn, gather into islands, atoms also pass straight between those and the solids, which can speed etching as well as growth, though a step's values are a lone adatom's. Other atoms first have to leave theirs.", "simulation": "Our own mean-field rate equations, with 15 sites a nm² and nothing fitted to measurements, ran from the clean face for up to 100 cycles. Residues can go on building up for thousands, so even a growth that isn't marked as still changing may later fall, or stop. By-products never return, one with a metal, Si or B but no C or H leaves no faster than its vapour pressure in that functional allows (where it isn't also a reactant, and the calculated solids and 100 Pa of O2 can make it up; RPBE's is often many powers of ten above the others', and can give false etching), and the face keeps its structure. In a cycle, residues stay on top and block the face, and a solid that their chemical potentials favour is only noted. The precursor was also run by itself, on the steps that all its cycles on this face share, and once more with its metal's carbides, nitrides, oxides and phosphides free to grow and one atomic layer of the film within reach. Any carbon of its own can also become graphite, with no barrier, in a third such run, and in no other. In those three its own O, and its N except on a nitride, are crowded as its other fragments are. No other solid has a surface of its own, so the model can miss the growth of an oxide that ends a real window. The cycles ended sooner only where they repeated exactly, or were very slow to integrate. Any others are marked as still changing if their deposit varied by over 5% plus 0.005 atoms a nm² in the last 30, unless they swing. A swing's mean can depend on the time steps. Bare foreign adatoms that are under 1e-20 a site name no solid, unless the face also holds islands of them, or bare carbon chains.", "crowding": "A fragment's binding weakens as in DFT's layers of it, or of one with the same two or more atoms other than H, and steeply beyond the densest, which a small cell can make too sharp for a large ligand. Any other, and NH3, is raised by the layer's spreading pressure times its van der Waals footprint, and if it's volatile by at most its binding. Any attraction in DFT's layers is left out, unless single atoms gather into islands. A gas with a calculated vapour pressure counts as volatile above 1e-4 Pa, a sharp switch that can itself start or stop the growth. Only this cycle's own layers lend their curves, so another cycle on this face may crowd the same fragment differently. A molecule that may lie on top of the layer takes almost no room, so one that evaporates slowly can pile up past a layer. A metal complex's saddle is raised as its reactants are, and any other by the mean of its two sides. There are no hydrogen bonds between unlike species, so NH3 and H2O are hindered too much. In 5678 of our rev-vdW-DF2 calculations of a fragment or a saddle in a layer of another, made after this rule was chosen, the mean rise was 0.52 eV, and 0.80 eV by this rule, whose mean error was 0.50 eV (77% of the rises' mean size). 40% of those layers were of O, CO, Cl or F, and 75% on pure metals. A full layer can jam, since a step's products need their whole size in it, which can give a false lack of growth. Growth can be very sensitive to those sizes: making one residue 7% smaller cut one cycle's a hundredfold, and giving fragments that differ only in H their own sizes, in place of one, moved some onsets by over 200 K, in several functionals alike. The model also assumes that H crowds only H, that bare metal atoms crowd only each other, that a co-reactant's own O, N, halogen, Si, B, Al or Zn species crowd only each other (but for O beside a halide or oxide precursor), and that all the rest crowd each other. In DFT's layers those groups do crowd each other. The assumption stands in for a real layer's defects and for reactions on top of it, so the groups' amounts can add up to more than a real face holds. One further run has a single group. Where a layer was calculated in two cells, and its lone fragment binds more strongly in the wider one than in the narrower, that gain is left out, as is any smaller repulsion."}, "checks_against_measurements": ["This model missed our pass mark against published processes (70% of each outcome right, and temperatures within 50 K, better than guessing their median and 75% in order). So did an earlier version, whose cases guided its changes. It ran at its own doses, on flat faces, and is fitted to no case, but wasn't built blind to any. Growth counted, self-limited or not, at any temperature that the paper tried, unless one foreign solid stayed favoured. The figures are rev-vdW-DF2's. Its new cases are too few for a pass. Of 6 processes that grew the metal, it grew it in 3, but all of those are just old cases with one more dose. In 6 that grew an oxide or a nitride, it grew no metal, but nothing else either. For 7 precursors, its temperatures of decomposition were a mean 219 K from the published ones (42% of the absolute temperature; +162 K with its sign), or 120 K (23%; +40 K) if their carbon can become graphite, against 85 K for guessing their median. Many of the published ones are only upper bounds, and one is disputed. On the old cases, which are no test of the changes, it grew the metal in 19 of the 24 that did (RPBE in 4, and rev-vdW-DF2 in 2 if every adsorbate crowds every other), and wrongly in 3 of the 11 that didn't. It was off by 78 K (16%; +58 K) in 18 lowest reported temperatures of growth, against 47 K for guessing, and by 267 K (50%; +255 K) in 8 of decomposition, or 126 K (24%; +37 K) with graphite, against 86 K. Temperatures outside 50 to 650 °C count as those ends, and without graphite 9 of the 15 precursors didn't decompose below 650 °C. Most of the processes that grew the metal burn the ligands of Ru, Rh or Ir, and none confirms the model's growth from a chloride, or of a silicide or an aluminide.", "The model also missed our pass mark on published processes for Co, Cu, Ni, Pt, W and four nitrides, with no silicide or aluminide among them. They were listed beforehand, but the model was then changed after runs on closely related cycles, and a few weren't calculated. In rev-vdW-DF2 it grew the metal in 13 of 15 that did (7 if every adsorbate crowds every other, and 4 in RPBE), though two of those were only a Cu precursor's own decomposition. The count stayed at 13 until more of nitrogen's steps were added, which made it 14, but that came after these results had been seen, so the gain is no test. It grew the metal in just 2 of 12 more that had been set aside as poorer tests. It grew a conducting nitride in 2 of 10 that did, and only from 450 °C. Of 28 that gave an oxide, another nitride or nothing, it wrongly grew the conductor in 11 (4 with that crowding), and nothing in 14. With O₂ or O₃ as the only co-reactant, all 12 processes of Co, Cu, Ni and W really gave oxides, but it gave the metal in 7. It was off by a mean 122 K (23% of the absolute temperature; +89 K with its sign) in 11 lowest reported temperatures of growth, most of all on the nitrides, against 79 K for guessing their median. In 11 temperatures of decomposition, many only bounds and none on Cu or Ni, it was off by 264 K (51%; +264 K), or 135 K (26%; +84 K) with graphite, against 66 K. Those figures count as 650 °C the 2 that didn't grow below that, and the 7 that didn't decompose (1 with graphite).", "Against the tabulated enthalpies of 26 whole reactions of 12 precursors (halides, carbonyls and RuO₄), for each molecule of precursor, the mean absolute error was 1.57 eV (47% of the mean size) in rev-vdW-DF2, 1.59 (47%) in r²SCAN+rVV10, 1.94 (57%) in optB88-vdW and 1.76 (52%) in RPBE. Every one was too far uphill in every method, so the methods' spread doesn't show this error. VASP repeated three of them in all but RPBE, and was a further 0.05 to 0.36 eV uphill (2% to 13% of the error). In rev-vdW-DF2, 93 differences between them of over 0.3 eV (5.1 on average) were 15% off, and 95% had the right sign. So rev-vdW-DF2 missed our pass mark (0.5 eV and 15%). For 3 that burn two precursors' ligands, the mean absolute error was 5.53 eV (8.9% of the mean size) in rev-vdW-DF2, 4.46 (7.1%) in r²SCAN+rVV10, 5.67 (9.1%) in optB88-vdW and 4.88 (7.8%) in RPBE. So rev-vdW-DF2 missed our pass mark (the same).", "Against 15 barriers of small molecules on Ru, Rh, Ir and NiAl, derived from measurements (three are those of functionals that match molecular beams, one of them RPBE), the mean absolute error was 0.41 eV (46% of the mean size) in rev-vdW-DF2, 0.50 (55%) in r²SCAN+rVV10, 0.35 (39%) in optB88-vdW and 0.16 (18%) in RPBE. On average rev-vdW-DF2 put the 7 from the gas 0.56 eV (77%) too low, the 5 splittings on the surface 0.29 eV (31%) too low and the 3 recombinations 0.28 eV (22%) too high. In rev-vdW-DF2, 29 differences between them of over 0.2 eV (0.87 on average) were 58% off, and 86% had the right sign. So rev-vdW-DF2 missed our pass mark (0.2 eV and 25%, with differences under 50% off and 85% right in sign). RPBE met it. Trends between faces are barely tested. No measured case had a halogen, a precursor or a large ligand, or was on Mo or a silicide.", "Against 9 binding energies of H, O and small molecules on Ru, Rh and Ir, derived from measurements, the mean absolute error was 0.33 eV (29% of the mean size) in rev-vdW-DF2, 0.49 (43%) in r²SCAN+rVV10, 0.33 (29%) in optB88-vdW and 0.29 (25%) in RPBE. In rev-vdW-DF2, all of them were too strong. RPBE's error is mostly that of NH₃ and two alkanes, which it binds too weakly or not at all. In rev-vdW-DF2, 7 differences between them of over 0.2 eV (0.61 on average) were 25% off, and 100% had the right sign. So rev-vdW-DF2 missed our pass mark (0.2 eV and 25%, with differences under 50% off and 85% right in sign). Trends between faces are barely tested. No measured case had a halogen, a precursor or a large ligand, or was on Mo or a compound."], "this_network": {"fragments": 57, "steps": {"with a saddle": 90, "with no saddle on their lowest proposed path": 3, "with an estimated top": 1}, "layers": 12}, "how_steps_are_given": "Each functional's list is the reaction energy and the barrier (electronic, in eV), and log10 of the rate constant per second at 200, 300 and 400 °C. All are for the bare face, and count from reactants that lie apart, so crowding changes them. A rate is the constant times each reactant's coverage, and a landing's is for one site at its dose's pressure. The bonds and the prefactor are rev-vdW-DF2's, and the prefactor goes with the electronic barrier at 300 °C. The lists of fastest steps rank only scissions, chosen transfers and desorption, and not additions or most other reverse steps, which may be faster.", "cycle": {"simulation": "rev-vdW-DF2's at 375 °C", "outcome": "self-limited growth", "its last cycle's balance for each Co atom, to two figures, without traces but with side reactions, which an endless supply of gas can make huge": "Co(CH2CHCH2)(CO)3(g) + 600000 HCOOH(g) → Co(s) + 0.65 CH2CCH2(g) + 600000 CO2(g) + 440 CO(g) + 600000 H2(g) + 440 H2O(g)", "route": "One closed route along that cycle's net flows, for one unit of Co. Others run beside it, so its net reaction needn't be the balance.", "net": {"reaction": "Co(CH2CHCH2)(CO)3(g) + 3 HCOOH(g) → Co(s) + 9 CO(g) + 11/2 H2(g)", "electronic energy, and free energy at 200, 300 and 400 °C with each gas at 1 bar, in eV": {"rev-vdW-DF2": [9.81, 1.4, -0.03, -1.46], "r²SCAN+rVV10": [10.45, 2.04, 0.61, -0.83], "optB88-vdW": [9.23, 0.82, -0.61, -2.04], "RPBE": [8.44, 0.03, -1.41, -2.84]}, "agreement": "The functionals disagree on the sign at 300 °C, where they differ by up to 2.02 eV, or 304% of its mean size.", "by_other_methods": {"about": "Enthalpy at 298 K, partly from measurement. The gases and the solid's free atoms are in each method, in Gaussians, with rev-vdW-DF2's vibrations. The atoms condense by their elements' measured enthalpies of sublimation (CRC Handbook, 2000), and a compound forms from its elements in rev-vdW-DF2. It has no spin–orbit coupling, whose lowering of a heavy atom would put deposition further downhill. No rate or simulation uses it. Against the tabulated enthalpies of 12 reductions of gaseous halides and oxides by H₂, the mean absolute error was 0.46 eV (20% of the mean size) in ωB97M-V, 0.55 (23%) in ωB97M(2) and 0.35 (15%) in CCSD(T). So ωB97M-V missed our pass mark (0.5 eV and 15%). On the 26 reactions by which the slabs' methods were checked, the mean absolute error was 0.72 eV (21% of the mean size) in ωB97M-V, 0.85 (25%) in ωB97M(2) and 0.32 (9.4%) in CCSD(T). On the 3 that burn ligands, the mean absolute error was 1.68 eV (2.7% of the mean size) in ωB97M-V, 1.68 (2.7%) in ωB97M(2) and 0.32 (2.1%) in CCSD(T) (on the 1 that gave a value). No scored case had Rh or Ir. The double hybrid ωB97M(2) can break down on Ni and Co complexes: it gives 4.0 eV for Ni(CO)4 → Ni + 4 CO, over twice CCSD(T)'s 1.9. No scored case had Co.", "enthalpy_at_25_°C_eV": {"ωB97M-V": 4.6, "ωB97M(2)": 8.12}}}, "doses": [{"dose": "Co(CH2CHCH2)(CO)3", "sum": "Co(CH2CHCH2)(CO)3(g) → Co(s) + 3 CO(g) + 5/2 H2(g) + 3 C*", "steps": [{"step": "Co(CH2CHCH2)(CO)3(g) → Co(CH2CHCH2)(CO)3*", "rev-vdW-DF2": [-2.64, 0.0, 3.8, 3.7, 3.7], "r²SCAN+rVV10": [-2.75, 0.0, 3.8, 3.7, 3.7], "optB88-vdW": [-2.46, 0.0, 3.8, 3.7, 3.7], "RPBE": [-0.22, 0.0, 0.7, 0.2, -0.1]}, {"step": "Co(CH2CHCH2)(CO)3* → Co(CH2CCH2)(CO)3* + H*, with no saddle by assumption", "note": "Many starts of Co(CH2CHCH2)(CO)3* fell apart as they relaxed on the learned potential PET-MAD, so the simulation lets it split and rejoin with no saddle, beside any path that has one. DFT didn't test that.", "reaction_energy_eV": {"rev-vdW-DF2": -0.31, "r²SCAN+rVV10": -0.22, "optB88-vdW": -0.15, "RPBE": 0.38}}, {"step": "Co(CH2CCH2)(CO)3* → Co(CH2CCH2)(CO)2* + CO*", "rev-vdW-DF2": [-0.13, 0.15, 11.8, 12.1, 12.2], "r²SCAN+rVV10": [0.06, 0.27, 10.5, 11.0, 11.3], "optB88-vdW": [-0.14, 0.14, 11.9, 12.1, 12.3], "RPBE": [-0.45, 0.03, 13.0, 13.0, 13.1], "bonds_at_the_saddle": "Co–O 2.70 Å", "log10_prefactor": 13.3}, {"step": "Co(CH2CCH2)(CO)2* → Co(CH2CCH2)(CO)* + CO*", "rev-vdW-DF2": [-0.26, 0.07, 12.2, 12.4, 12.5], "r²SCAN+rVV10": [-0.28, 0.06, 12.4, 12.5, 12.6], "optB88-vdW": [-0.28, 0.02, 12.8, 12.8, 12.9], "RPBE": [-0.43, 0.0, 13.0, 13.1, 13.1], "bonds_at_the_saddle": "Co–O 2.44 Å", "log10_prefactor": 13.0}, {"step": "Co(CH2CCH2)(CO)* → Co(CH2CCH2)* + CO*", "rev-vdW-DF2": [0.33, 0.49, 8.0, 9.0, 9.6], "r²SCAN+rVV10": [0.0, 0.41, 8.9, 9.7, 10.2], "optB88-vdW": [0.33, 0.44, 8.6, 9.4, 10.0], "RPBE": [0.21, 0.33, 9.7, 10.3, 10.8], "bonds_at_the_saddle": "Co–C 2.96 Å", "log10_prefactor": 13.3}, {"step": "Co(CH2CCH2)* → Co* + CH2CCH2*", "rev-vdW-DF2": [0.24, 0.43, 8.1, 9.0, 9.6], "r²SCAN+rVV10": [0.58, 0.69, 5.4, 6.7, 7.7], "optB88-vdW": [0.18, 0.37, 8.8, 9.5, 10.0], "RPBE": [0.12, 0.34, 9.2, 9.8, 10.3], "bonds_at_the_saddle": "Co–C 2.80 Å", "log10_prefactor": 12.8}, {"step": "CH2CCH2* → CH2CCH* + H*", "rev-vdW-DF2": [-0.73, 0.24, 10.8, 11.1, 11.4], "r²SCAN+rVV10": [-0.8, 0.19, 11.4, 11.7, 11.8], "optB88-vdW": [-0.64, 0.33, 9.9, 10.4, 10.8], "RPBE": [-0.64, 0.29, 10.3, 10.7, 11.0], "bonds_at_the_saddle": "C–H 1.21 Å", "log10_prefactor": 13.3}, {"step": "CH2CCH* → CH2C* + CH*", "rev-vdW-DF2": [0.31, 1.04, 2.3, 4.2, 5.5], "r²SCAN+rVV10": [0.77, 1.34, -1.0, 1.5, 3.2], "optB88-vdW": [0.26, 1.03, 2.4, 4.3, 5.6], "RPBE": [0.36, 1.09, 1.7, 3.7, 5.1], "bonds_at_the_saddle": "C–C 1.85 Å", "log10_prefactor": 13.3}, {"step": "CH2C* → CHC* + H*", "rev-vdW-DF2": [-0.21, 0.66, 7.3, 8.3, 8.9], "r²SCAN+rVV10": [-0.42, 0.54, 8.5, 9.3, 9.8], "optB88-vdW": [-0.1, 0.79, 5.9, 7.1, 8.0], "RPBE": [-0.03, 0.85, 5.3, 6.6, 7.5], "bonds_at_the_saddle": "C–H 1.37 Å", "log10_prefactor": 14.0}, {"step": "CHC* → CH* + C*", "rev-vdW-DF2": [0.49, 1.36, -1.0, 1.4, 3.2], "r²SCAN+rVV10": [1.23, 1.84, -6.2, -2.9, -0.5], "optB88-vdW": [0.47, 1.36, -1.1, 1.3, 3.1], "RPBE": [0.66, 1.48, -2.4, 0.3, 2.2], "bonds_at_the_saddle": "C–C 1.91 Å", "log10_prefactor": 13.3}, {"step": "CO* → CO(g)", "times": "3", "rev-vdW-DF2": [1.79, 1.79, -2.8, 0.4, 2.6], "r²SCAN+rVV10": [1.69, 1.69, -1.8, 1.2, 3.3], "optB88-vdW": [1.71, 1.71, -2.0, 1.0, 3.2], "RPBE": [1.22, 1.22, 3.2, 5.3, 6.8], "log10_prefactor": 16.1}, {"step": "CH* → C* + H*", "times": "2", "rev-vdW-DF2": [0.28, 1.03, 3.3, 5.1, 6.3], "r²SCAN+rVV10": [0.4, 1.22, 1.3, 3.4, 4.9], "optB88-vdW": [0.33, 1.09, 2.7, 4.5, 5.9], "RPBE": [0.44, 1.2, 1.6, 3.6, 5.1], "bonds_at_the_saddle": "C–H 1.66 Å", "log10_prefactor": 14.2}, {"step": "2 H* → H2*, with no saddle by assumption", "times": "5/2", "note": "Many starts of H2* fell apart as they relaxed on the learned potential PET-MAD, so the simulation lets it split and rejoin with no saddle, beside any path that has one. DFT didn't test that.", "reaction_energy_eV": {"rev-vdW-DF2": 0.81, "r²SCAN+rVV10": 0.94, "optB88-vdW": 0.78, "RPBE": 0.78}}, {"step": "H2* → H2(g)", "times": "5/2", "rev-vdW-DF2": [0.29, 0.29, 11.6, 12.0, 12.3], "r²SCAN+rVV10": [0.34, 0.34, 11.0, 11.6, 11.9], "optB88-vdW": [0.22, 0.22, 12.4, 12.7, 12.9], "RPBE": [0.02, 0.02, 13.0, 13.1, 13.1], "log10_prefactor": 14.6}, {"step": "Co* → Co(s)", "reaction_energy_eV": {"rev-vdW-DF2": -1.03, "r²SCAN+rVV10": -0.95, "optB88-vdW": -0.98, "RPBE": -0.94}}]}, {"dose": "HCOOH", "sum": "3 HCOOH(g) + 3 C* → 6 CO(g) + 3 H2(g)", "steps": [{"step": "HCOOH(g) → HCOOH*", "times": "3", "rev-vdW-DF2": [-0.65, 0.0, 5.1, 5.0, 5.0], "r²SCAN+rVV10": [-0.79, 0.0, 5.1, 5.0, 5.0], "optB88-vdW": [-0.69, 0.0, 5.1, 5.0, 5.0], "RPBE": [-0.04, 0.0, 1.8, 1.9, 2.0]}, {"step": "HCOOH* → HCOO* + H*", "times": "3", "rev-vdW-DF2": [-0.85, 0.36, 11.1, 11.5, 11.8], "r²SCAN+rVV10": [-0.94, 0.41, 10.6, 11.1, 11.4], "optB88-vdW": [-0.87, 0.37, 11.1, 11.5, 11.8], "RPBE": [-0.61, 0.47, 10.0, 10.6, 11.0], "bonds_at_the_saddle": "O–H 1.48 Å", "log10_prefactor": 14.7}, {"step": "HCOO* → HCO* + O*", "times": "3", "rev-vdW-DF2": [0.15, 0.84, 3.9, 5.4, 6.4], "r²SCAN+rVV10": [0.22, 0.85, 3.8, 5.3, 6.3], "optB88-vdW": [0.22, 0.89, 3.4, 4.9, 6.0], "RPBE": [0.51, 1.14, 0.7, 2.7, 4.2], "bonds_at_the_saddle": "O–C 1.80 Å", "log10_prefactor": 12.7}, {"step": "HCO* → CO* + H*", "times": "6", "rev-vdW-DF2": [-1.08, 0.18, 11.8, 12.1, 12.3], "r²SCAN+rVV10": [-1.0, 0.28, 10.7, 11.2, 11.5], "optB88-vdW": [-1.05, 0.18, 11.8, 12.0, 12.3], "RPBE": [-1.19, 0.15, 12.1, 12.3, 12.5], "bonds_at_the_saddle": "C–H 1.12 Å", "log10_prefactor": 13.6}, {"step": "CO* → CO(g)", "times": "6", "values": "as above"}, {"step": "C* + H* → CH*", "times": "3", "rev-vdW-DF2": [-0.28, 0.75, 5.6, 7.0, 8.0], "r²SCAN+rVV10": [-0.4, 0.82, 4.9, 6.4, 7.5], "optB88-vdW": [-0.33, 0.76, 5.5, 7.0, 8.0], "RPBE": [-0.44, 0.75, 5.6, 7.0, 8.0], "bonds_at_the_saddle": "C–H 1.66 Å", "log10_prefactor": 13.7}, {"step": "CH* + O* → HCO*", "times": "3", "rev-vdW-DF2": [0.82, 1.47, -2.3, 0.4, 2.4], "r²SCAN+rVV10": [0.61, 1.36, -1.2, 1.3, 3.1], "optB88-vdW": [0.83, 1.5, -2.7, 0.1, 2.1], "RPBE": [0.67, 1.46, -2.2, 0.5, 2.4], "bonds_at_the_saddle": "C–O 1.78 Å", "log10_prefactor": 13.3}, {"step": "2 H* → H2*, with no saddle by assumption", "times": "3", "values": "as above"}, {"step": "H2* → H2(g)", "times": "3", "values": "as above"}]}]}, "competing_reactions": {"fastest_steps_of_each_reactant_and_ligand": {"Co(CH2CHCH2)(CO)3*": [{"step": "Co(CH2CHCH2)(CO)3* → Co(CH2CCH2)(CO)3* + H*, with no saddle by assumption", "values": "as above"}, {"step": "Co(CH2CHCH2)(CO)3* → Co(CO)3* + CH2CHCH2*", "rev-vdW-DF2": [-0.56, 0.27, 10.9, 11.4, 11.7], "r²SCAN+rVV10": [-0.93, 0.14, 12.3, 12.5, 12.6], "optB88-vdW": [-0.45, 0.27, 11.0, 11.4, 11.7], "RPBE": [-0.43, 0.2, 11.7, 12.0, 12.2], "bonds_at_the_saddle": "Co–C 2.49 Å", "log10_prefactor": 13.7}, {"step": "Co(CH2CHCH2)(CO)3* → Co(CH2CHCH2)(CO)2* + CO*", "rev-vdW-DF2": [-0.52, 10.9, 11.2, 11.4], "r²SCAN+rVV10": [-0.36, 0.26, 9.8, 10.3, 10.6], "optB88-vdW": [-0.48, 0.13, 11.1, 11.4, 11.6], "RPBE": [-0.55, 0.13, 11.1, 11.3, 11.5], "bonds_at_the_saddle": "Co–O 2.21 Å", "log10_prefactor": 12.5}, {"step": "Co(CH2CHCH2)(CO)3* → Co(CH2CHCH2)(CO)3(g)", "rev-vdW-DF2": [2.64, 2.64, -9.7, -4.7, -1.2], "r²SCAN+rVV10": [2.75, 2.75, -10.8, -5.7, -2.0], "optB88-vdW": [2.46, 2.46, -7.7, -3.1, 0.1], "RPBE": [0.22, 0.22, 13.0, 13.1, 13.1], "log10_prefactor": 18.5}], "HCOOH*": [{"step": "HCOOH* → HCOO* + H*", "values": "as above"}, {"step": "HCOOH* → HCOOH(g)", "rev-vdW-DF2": [0.65, 0.65, 9.8, 10.9, 11.6], "r²SCAN+rVV10": [0.79, 0.79, 8.3, 9.6, 10.6], "optB88-vdW": [0.69, 0.69, 9.4, 10.6, 11.4], "RPBE": [0.04, 0.04, 13.0, 13.1, 13.1], "log10_prefactor": 16.6}, {"step": "HCOOH* → COOH* + H*", "rev-vdW-DF2": [-0.44, 0.35, 8.7, 9.2, 9.6], "r²SCAN+rVV10": [-0.53, 0.27, 9.5, 9.9, 10.2], "optB88-vdW": [-0.35, 0.44, 7.7, 8.4, 8.9], "RPBE": [-0.12, 0.72, 4.7, 6.0, 6.8], "bonds_at_the_saddle": "C–H 1.22 Å", "log10_prefactor": 12.3}], "CH2CHCH2*": [{"step": "CH2CHCH2* → CH2CHCH* + H*", "rev-vdW-DF2": [0.0, 0.5, 9.0, 9.7, 10.2], "r²SCAN+rVV10": [0.09, 0.7, 6.8, 7.9, 8.7], "optB88-vdW": [0.04, 0.55, 8.4, 9.2, 9.8], "RPBE": [0.08, 0.61, 7.8, 8.7, 9.4], "bonds_at_the_saddle": "C–H 1.69 Å", "log10_prefactor": 14.1}], "CO*": [{"step": "CO* → CO(g)", "values": "as above"}, {"step": "CO* → C* + O*", "rev-vdW-DF2": [0.54, 2.28, -11.9, -7.7, -4.8], "r²SCAN+rVV10": [0.79, 2.39, -13.0, -8.7, -5.6], "optB88-vdW": [0.55, 2.31, -12.1, -7.9, -5.0], "RPBE": [0.97, 2.62, -15.5, -10.7, -7.3], "bonds_at_the_saddle": "C–O 1.80 Å", "log10_prefactor": 12.4}]}, "the_precursor_alone": {"about": "One dose and purge of the precursor on the clean face at 400 °C, in rev-vdW-DF2's simulation.", "gases_given_off_less_taken_up_per_nm2": {"CO(g)": 33, "H2(g)": 15, "Co(CH2CHCH2)(CO)3(g)": -11, "CH2CCH2(g)": 6.3, "C2H2(g)": 0.0054}, "left_on_each_nm2": {"C*": 14}, "one_of_its_routes": "Co(CH2CHCH2)(CO)3(g) → Co(s) + CH2CCH2(g) + 3 CO(g) + 1/2 H2(g)", "steps": [{"step": "Co(CH2CHCH2)(CO)3(g) → Co(CH2CHCH2)(CO)3*", "values": "as above"}, {"step": "Co(CH2CHCH2)(CO)3* → Co(CH2CCH2)(CO)3* + H*, with no saddle by assumption", "values": "as above"}, {"step": "Co(CH2CCH2)(CO)3* → Co(CH2CCH2)(CO)2* + CO*", "values": "as above"}, {"step": "Co(CH2CCH2)(CO)2* → Co(CH2CCH2)(CO)* + CO*", "values": "as above"}, {"step": "Co(CH2CCH2)(CO)* → Co(CH2CCH2)* + CO*", "values": "as above"}, {"step": "Co(CH2CCH2)* → Co* + CH2CCH2*", "values": "as above"}, {"step": "CH2CCH2* → CH2CCH2(g)", "rev-vdW-DF2": [1.8, 1.8, -1.7, 1.6, 3.9], "r²SCAN+rVV10": [1.82, 1.82, -1.9, 1.4, 3.8], "optB88-vdW": [1.66, 1.66, -0.2, 2.8, 4.9], "RPBE": [0.64, 0.64, 10.8, 11.9, 12.6], "log10_prefactor": 17.5}, {"step": "CO* → CO(g)", "times": "3", "values": "as above"}, {"step": "2 H* → H2*, with no saddle by assumption", "times": "1/2", "values": "as above"}, {"step": "H2* → H2(g)", "times": "1/2", "values": "as above"}, {"step": "Co* → Co(s)", "values": "as above"}]}, "by_thermodynamics": {"about": "Each reactant's most favourable overall reaction by itself or with the film, whatever its rate, among the calculated solids and this network's gases, by rev-vdW-DF2's free energy at 300 °C.", "Co(CH2CHCH2)(CO)3": {"reaction": "Co(CH2CHCH2)(CO)3(g) → Co(s) + 13/4 C(s) + 3/2 CO2(g) + 5/4 CH4(g)", "electronic energy, and free energy at 200, 300 and 400 °C with each gas at 1 bar, in eV": {"rev-vdW-DF2": [-2.87, -3.62, -3.77, -3.91], "r²SCAN+rVV10": [-3.17, -3.92, -4.06, -4.2], "optB88-vdW": [-2.8, -3.55, -3.69, -3.83], "RPBE": [-2.43, -3.18, -3.33, -3.47]}, "agreement": "The functionals agree on the sign at 300 °C, where they differ by up to 0.73 eV, or 20% of its mean size."}, "HCOOH": {"reaction": "HCOOH(g) → 3/4 CO2(g) + 1/4 CH4(g) + 1/2 H2O(g)", "electronic energy, and free energy at 200, 300 and 400 °C with each gas at 1 bar, in eV": {"rev-vdW-DF2": [-0.48, -0.78, -0.84, -0.9], "r²SCAN+rVV10": [-0.51, -0.81, -0.87, -0.93], "optB88-vdW": [-0.5, -0.8, -0.86, -0.92], "RPBE": [-0.62, -0.92, -0.98, -1.04]}, "agreement": "The functionals agree on the sign at 300 °C, where they differ by up to 0.14 eV, or 16% of its mean size."}}, "decomposition_in_the_gas": {"method": "Single points in Gaussian bases in our DFT code, on PBE0-D3(BJ) structures, for the single steps that a search with the learned potential OrbMol-v2 found likeliest. Saddles have transition-state theory's rates, and bonds that break without one a ceiling, from rejoining at every collision. The rates are for 10 Pa of the vapour in 100 Pa of N2, and are forward ones alone, so less is lost where the products rejoin. Surfaces, chains and routes of several steps aren't counted, and can be far faster. Against 5 measured rates of silanes' and aluminium alkyls' eliminations at high pressure, the rates were off by a mean factor of 18.1 in ωB97M-V, 19.8 in PBE0-D3(BJ) and 86.0 in r²SCAN-D4. As free-energy barriers, in ωB97M-V, 8 differences between them of over 0.2 eV (0.68 on average) were 29% off, and 100% had the right sign. So ωB97M-V missed our pass mark (tenfold, with differences under 50% off and 85% right in sign). No transition metal's rate was checked, nor the slowing at low pressure. These rates aren't in the simulation.", "Co(CH2CHCH2)(CO)3": {"fastest_at_400_°C": "Co(CH2CHCH2)(CO)3 → Co(CH2CHCH2)(CO)2 + CO", "log10 of a ceiling on the calculated channels' forward rate per second at 200, 300 and 400 °C": {"ωB97M-V": [5.6, 6.3, 6.6], "PBE0-D3(BJ)": [4.8, 5.8, 6.3], "r²SCAN-D4": [3.1, 4.9, 5.8], "ωB97M(2)": [0.8, 3.6, 5.1], "CCSD(T)": [4.6, 5.7, 6.3]}}, "HCOOH": {"fastest_at_400_°C": "HCOOH → H2O + CO", "log10 of the calculated channels' forward rate per second at 200, 300 and 400 °C": {"ωB97M-V": [-18.4, -13.1, -9.4], "PBE0-D3(BJ)": [-18.0, -12.8, -9.1], "r²SCAN-D4": [-16.7, -11.7, -8.2], "ωB97M(2)": [-18.3, -13.0, -9.3], "CCSD(T)": [-18.4, -13.1, -9.3]}}}}, "simulated_growth": {"about": "Simulated every 25 °C. Growth is the metal's atoms a nm² in the last cycle, and counts from 0.15. It's unlimited, as in chemical vapour deposition, if it's over 30 or if a dose of the precursor by itself still deposits over a quarter as much after 200 to 1,900 s of it, on the shared steps, which lack any traps or routes that this cycle's add. That deposit may then still be changing, by tenfold or more. What one reactant deposits otherwise is named at about that share, and etching is a net loss of the metal. Such rates assume an endless supply of gas. Self-limited growth needn't be saturated, since the cycle may clear the residues that stop a reactant by itself. A window is where growth is self-limited, the metal's share of the deposit is within 9 at.% of the film's, the precursor doesn't go on depositing with its residues, and no foreign solid is named. One is named only if it's favoured at the end of every dose (in unlimited growth, of the precursor's), among the elements and the incomplete set of compounds, nearly all binary, that were calculated. The face also has to hold over one atom a nm² of each of its foreign elements, even if only in whole ligands, so a solid may be favoured within a window too. Of several, the one that gains most for each of its atoms is named, though another may be more stable. Where the cycles swing, and no solid passes that test in all of them, one that passes it in over half of them is named. All four functionals put every checked deposition from a halide, a carbonyl or RuO4 too far uphill, by about half of its enthalpy's mean size, so a lack of growth, or etching, may be false even where they agree.", "doubt": "With no Hubbard U, rev-vdW-DF2 forms CoO from its elements with a static energy of -1.58 eV, 32% less in size than r²SCAN+rVV10's -2.33, so it may miss an oxide. The precursor's carbon has no sink in the model's main runs, so any that stays shuts the face, and limits the growth by assumption. A lack of deposition by the precursor alone, or a window's upper end, is therefore no sign that it's stable. In the other limit, if its carbon can also become graphite with no barrier, which may be too easy, the precursor alone first goes on depositing at 100 °C in rev-vdW-DF2. Only bare C atoms and chains become graphite, so any other fragments can jam the face, and delay that by over 100 K. At 300 to 325 °C in rev-vdW-DF2 the cycles don't settle, but swing, and their mean is given. Such swings need the model's uniform layer, and may not be real. Near or below the simulated amounts of C*, DFT's layers rebuild the face or react, so their saturation is unsure, and a real face may go on reacting.", "rev-vdW-DF2": {"outcomes": {"50 to 275 °C": "no growth of Co, with solid C favoured", "300 °C": "self-limited growth, with solid C favoured", "325 to 650 °C": "self-limited growth"}, "°C": [100, 150, 200, 250, 300, 350, 400], "Co in a cycle": [0, 0, 0, 0.0052, 1.5, 12, 11], "Co from the precursor alone, with no sink for its carbon": [0, 0, 0, 0, 0, 0, 0], "Co from the precursor alone, if its residues can form solids, and its carbon graphite, with no barrier": [0.38, 13, 200, 3300, 31000, 150000, 150000], "still_changing_in_the_last_cycle": "50 °C", "where_the_layer_swings_from_cycle_to_cycle_so_that_the_last_ones'_mean_is_given": "300 to 325 °C", "C left in broken ligands by its first dose": [7.3, 14, 14, 14, 14, 14, 14], "at_275_°C_where_the_cycles_give_no_growth": {"left_on_each_nm2": {"C*": 14, "O*": 4.8}, "most_limiting_step": "HCOOH* → COOH* + H*, in the dose and purge of HCOOH. Its barrier on the bare face is 0.35 eV. Made ten times faster both ways, it raises the growth a few cycles later from 0.058 to 1.5, the most of 31 tried that pile up no residue. Over the last 20 of 200 more cycles the mean growth is 1.4 with that haste, and 0.058 without."}}, "r²SCAN+rVV10": {"outcomes": {"50 to 175 °C": "no growth of Co, with solid C favoured", "200 °C": "unlimited growth, with solid C favoured", "225 to 650 °C": "unlimited growth, with solid C favoured; the precursor by itself deposits more if its residues can form Co3C (which is unstable to its elements at 300 °C, and so stands for an impure film)"}, "°C": [100, 150, 200, 250, 300, 350, 400], "Co in a cycle": [0, 0.038, 0.31, 2.5, 16, 22, 25], "Co from the precursor alone, with no sink for its carbon": [0, 0.021, 0.24, 2.0, 8.5, 14, 17], "the same if its residues can form solids": [0, 0.022, 0.29, 2.8, 12, 23, 30], "Co from the precursor alone, if its residues can form solids, and its carbon graphite, with no barrier": [0, 0.32, 8.5, 110, 1400, 13000, 80000], "C left in broken ligands by its first dose": [6.7, 10, 9.7, 9.7, 10, 10, 10], "at_175_°C_where_the_cycles_give_no_growth": {"left_on_each_nm2": {"O*": 6.1, "C2H2*": 4.1, "CHC*": 0.71, "H*": 0.25}, "most_limiting_step": "C2H2* → C2H2(g), in the dose and purge of Co(CH2CHCH2)(CO)3. Its barrier on the bare face is 3.12 eV. Made ten times faster both ways, it raises the growth a few cycles later from 0.11 to 0.39, the most of 19 tried that pile up no residue. Over the last 20 of 200 more cycles the mean growth is 0.39 with that haste, and 0.11 without."}}, "optB88-vdW": {"outcomes": {"50 to 225 °C": "no growth of Co, with solid C favoured", "250 to 300 °C": "self-limited growth, with solid C favoured", "325 to 650 °C": "self-limited growth"}, "°C": [100, 150, 200, 250, 300, 350, 400], "Co in a cycle": [0, 0.0093, 0.035, 0.17, 5.6, 6.8, 7.2], "Co from the precursor alone, with no sink for its carbon": [0, 0, 0, 0, 0, 0, 0], "Co from the precursor alone, if its residues can form solids, and its carbon graphite, with no barrier": [0.075, 11, 78, 1800, 26000, 160000, 150000], "still_changing_in_the_last_cycle": "50 °C", "earlier_cycles_that_did_grow_where_the_last_doesn't,_if_ten_or_more": {"75 °C": 11}, "C left in broken ligands by its first dose": [8.7, 15, 14, 14, 14, 14, 14], "at_225_°C_where_the_cycles_give_no_growth": {"left_on_each_nm2": {"C*": 14, "O*": 4.8, "C2*": 0.063}, "most_limiting_step": "C2H2* → C2H2(g), in the dose and purge of HCOOH. Its barrier on the bare face is 2.76 eV. Made ten times faster both ways, it raises the growth a few cycles later from 0.085 to 0.61, the most of 28 tried that pile up no residue. Over the last 20 of 200 more cycles the mean growth is 0.61 with that haste, and 0.085 without."}}, "RPBE": {"outcomes": {"50 to 325 °C": "no growth of Co, with solid C favoured", "350 to 450 °C": "self-limited growth, with solid C favoured", "475 to 650 °C": "self-limited growth"}, "°C": [100, 150, 200, 250, 300, 350, 400], "Co in a cycle": [0.0054, 0.0065, 0.023, 0.05, 0.079, 0.4], "Co from the precursor alone, with no sink for its carbon": [0.0054, 0.0064, 0.0079, 0.011, 0.014, 0.019, 0.027], "Co from the precursor alone, if its residues can form solids, and its carbon graphite, with no barrier": [0.0078, 0.72, 5.1, 5.6, 4.4, 3.6, 3.1], "C left in broken ligands by its first dose": [3.1, 3.5, 3.3, 3.3, 3.3, 3.2, 3.1], "at_325_°C_where_the_cycles_give_no_growth": {"left_on_each_nm2": {"C2*": 1.7, "C*": 1.4, "O*": 1.1}, "most_limiting_step": "HCOOH* → HCOO* + H*, in the dose and purge of HCOOH. Its barrier on the bare face is 0.47 eV. Made ten times faster both ways, it raises the growth a few cycles later from 0.11 to 0.37, the most of 26 tried that pile up no residue. Over the last 20 of 200 more cycles the mean growth is 0.37 with that haste, and 0.11 without."}}, "rev-vdW-DF2, if every adsorbate crowds every other": {"50 to 325 °C": "no growth of Co, with solid C favoured", "350 to 375 °C": "self-limited growth, with solid C favoured", "400 to 650 °C": "self-limited growth"}}, "one_simulated_cycle": {"about": "Cycle 3 of rev-vdW-DF2's simulation at 375 °C, on each nm². Only the largest amounts are given.", "doses": [{"dose": "Co(CH2CHCH2)(CO)3", "gases_given_off_less_taken_up": {"CO(g)": 42, "H2(g)": 16, "Co(CH2CHCH2)(CO)3(g)": -14, "CH2CCH2(g)": 9.0, "CO2(g)": 0.065, "C2H2(g)": 0.01}, "left_after_its_purge": {"C*": 13, "O*": 3.2, "C2*": 0.1}}, {"dose": "HCOOH", "gases_given_off_less_taken_up": {"HCOOH(g)": -8200000, "H2(g)": 8200000, "CO2(g)": 8200000, "CO(g)": 6100, "H2O(g)": 6000, "C2H4(g)": 0.025}, "left_after_its_purge": {"O*": 4.1}}]}, "simulated_window_up_to_400_°C": {"rev-vdW-DF2": "325 to 400 °C", "r²SCAN+rVV10": "none", "optB88-vdW": "325 to 400 °C", "RPBE": "none", "agreement": "The functionals disagree on whether there is one.", "rev-vdW-DF2, if every adsorbate crowds every other": "400 °C", "what the precursor's own deposition leaves of each window if its carbon can also become graphite with no barrier": {"rev-vdW-DF2": "none", "optB88-vdW": "none"}, "caveat": "Within rev-vdW-DF2's window, a long dose of the precursor by itself favours solid C. It might go on decomposing on that solid, which the model can't show, so a real window may end far lower.", "solids_within_a_cycle": "At 375 °C rev-vdW-DF2 favours solid C after Co(CH2CHCH2)(CO)3, by 1.05 eV an atom. The model keeps such atoms on top, for another dose to remove, so a real film may be less pure, or that solid.", "self-limited growth, without the window's other conditions": {"rev-vdW-DF2": "300 to 400 °C", "r²SCAN+rVV10": "none", "optB88-vdW": "250 to 400 °C", "RPBE": "350 to 400 °C"}}}